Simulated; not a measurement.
{"formula": "Mg2SiO4", "space_group": "Imma", "property": "electronic permittivity and Born charges", "method": {"name": "HSE06 perturbation theory, with the ions held, on the structure from r²SCAN", "program": "dft", "known_error": "In our tests of HSE06 on 19 crystals without moments, the electronic permittivity was typically 2% from the measured one, and at worst 35% too low."}, "notes": ["The indices and the reflectance, at normal incidence, hold well below the gap and above the vibrations, and the polarisability is by Clausius and Mossotti's relation. A single permittivity is a mean over directions, and the single index and the reflectance follow from the mean electronic permittivity. The principal indices are listed lowest first, and the birefringence is their spread.", "Tensors have x along a and y in the plane of a and b, and a Born tensor is that of the atom at its site's listed position, with a row for each direction of the field. An element's sites are numbered in the structure's order.", "The structure's stability wasn't tested in HSE06.", "The remaining notes are on the crystal's structure and ground state.", "The measured crystal that matches it was made under high pressure, and may be only metastable at normal pressure.", "A real form can lie above another if it is made at high pressure or temperature. DFT can also misrank two forms, as r²SCAN puts rutile above anatase, and hcp Co above bcc.", "The gap in r²SCAN is typically 20 to 30% too narrow, by our tests."], "structure": {"cell": {"a": 5.701, "b": 11.438, "c": 8.249}, "sites": [["Mg", "4a", 0, 0, 0], ["Mg", "4e", 0, 0.25, 0.029], ["Mg", "8g", 0.25, 0.6276, 0.25], ["Si", "8h", 0, 0.1198, 0.3831], ["O", "4e", 0, 0.25, 0.2829], ["O", "4e", 0, 0.25, 0.7826], ["O", "8h", 0, 0.0098, 0.2553], ["O", "16j", 0.239, 0.1227, 0.4926]], "relaxed_in": "r²SCAN", "starting_structure": "a measured one from the Crystallography Open Database"}, "values": {"electronic_permittivity": 2.84, "refractive_index": 1.68, "principal_refractive_indices": [1.679, 1.68, 1.694], "birefringence": 0.015, "reflectance_below_the_gap": 0.065, "electronic_polarisability_Å3_per_formula_unit": 6.1, "electronic_permittivity_tensor": [[2.82, 0, 0], [0, 2.87, 0], [0, 0, 2.82]], "born_charges_e": [{"site": "Mg1", "mean": 2.14, "tensor": [[2.26, 0, 0], [0, 2.0, 0.16], [0, 0.15, 2.17]]}, {"site": "Mg2", "mean": 2.11, "tensor": [[2.27, 0, 0], [0, 2.0, 0], [0, 0, 2.07]]}, {"site": "Mg3", "mean": 2.07, "tensor": [[1.96, 0, -0.13], [0, 2.14, 0], [-0.08, 0, 2.11]]}, {"site": "Si", "mean": 3.19, "tensor": [[3.18, 0, 0], [0, 3.39, -0.07], [0, 0.13, 2.99]]}, {"site": "O1", "mean": -1.84, "tensor": [[-1.24, 0, 0], [0, -2.59, 0], [0, 0, -1.69]]}, {"site": "O2", "mean": -1.9, "tensor": [[-1.93, 0, 0], [0, -1.99, 0], [0, 0, -1.76]]}, {"site": "O3", "mean": -1.85, "tensor": [[-1.56, 0, 0], [0, -2.09, -0.43], [0, -0.46, -1.92]]}, {"site": "O4", "mean": -1.83, "tensor": [[-2.13, -0.05, -0.37], [-0.01, -1.58, 0.06], [-0.36, -0.01, -1.79]]}]}, "measured": ["Measured: refractive index 1.702 (beta, mean index of birefringent phase).", "Measured: refractive index 1.702 (β, polycrystal, at 589 nm, mean index, very fine-grained pseudo-isotropic sample).", "Measured on Mg2SiO4 (forsterite, Pnma): size of the birefringence 0.035 (at 589 nm, gamma minus alpha)."], "ground_state": {"method": "r²SCAN", "program": "dft", "energy_above_hull_meV_per_atom": 38, "magnetic_order": "none"}, "notes_on_the_results": {"notes": ["The field's k-mesh was a little too coarse. So the response is corrected by two thirds of the change that r²SCAN shows from that mesh to a converged one, since HSE06's electronic permittivity changed by about that share in our tests. Uncorrected, its mean is 2.83.", "The remaining notes are on the crystal's structure and ground state.", "The crystal lies 38 meV per atom above another structure of this formula, a measured one (COD 9014297) in space group Pnma."]}, "run_times": {"this_property": ["HSE06 single point (28 atoms, 16 k-points): 41 s on 16 vCPUs (Intel Xeon).", "HSE06 DFPT permittivity and Born charges with their ground state (28 atoms, 16 k-points): 12 min on 16 vCPUs (Intel Xeon).", "r²SCAN DFPT permittivity and Born charges with their ground state, 2 runs (28 atoms): 40 s (16 k-points) and 2.9 min (32 k-points, 64-point k-mesh for the field's response in a reduced basis) on 16 vCPUs.", "Together these used 4.3 vCPU-hours."]}}